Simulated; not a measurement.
{"formula": "Zn2SnSiN4", "space_group": "Pmn2_1", "property": "spin–orbit splittings at the band edges", "method": {"name": "r²SCAN with spin–orbit coupling", "program": "dft", "known_error": "In our tests on 11 semiconductors with no atom heavier than tellurium, r²SCAN's split-off energies were typically 5% under the measured ones (in Carrier and Wei, arXiv:cond-mat/0403409), while its gaps are usually too narrow, and its spin splittings have had only one test against measurement (Sakano et al., arXiv:1205.3005)."}, "notes": ["The bands, and so the gap, were made self-consistent with spin–orbit coupling, with no atom moved.", "Coordinates of k are in the reciprocal axes of the conventional cell.", "The remaining notes are on the crystal's structure and ground state.", "The gap in r²SCAN is typically 20 to 30% too narrow, by our tests."], "values": {"r²SCAN_gap_without_the_coupling_eV": 1.6, "r²SCAN_gap_with_the_coupling_eV": 1.6, "valence_top_at": "near k = (0, 0.08, 0)", "conduction_bottom_at": "Γ", "valence_spin_splitting_meV": 0, "conduction_spin_splitting_meV": 0, "conduction_spin_splitting_coefficient_α_eV_Å": "under 0.05"}, "structure": {"cell": {"a": 6.348, "b": 5.623, "c": 5.256}, "sites": [["Zn", "4b", 0.2486, 0.1654, 0], ["Sn", "2a", 0, 0.347, 0.5001], ["Si", "2a", 0, 0.6733, 0.0013], ["N", "2a", 0, 0.3771, 0.8934], ["N", "2a", 0, 0.6765, 0.3331], ["N", "4b", 0.2246, 0.8224, 0.8881]], "relaxed_in": "r²SCAN", "starting_structure": "a calculated one from the Alexandria database"}, "ground_state": {"method": "r²SCAN", "program": "dft", "energy_above_hull_meV_per_atom": 21, "magnetic_order": "none"}, "notes_on_the_results": {"notes": ["Without the coupling, neither edge is a threefold level that lies clear of the other bands, so no split-off energy is given.", "Spins at the valence edge: the band's two branches lie within 1 meV of each other. The edge lies 0.093 Å⁻¹ from Γ, where time reversal makes them meet, and 1.2 meV higher than the band there. That is more than the splitting, so the edge has been moved by something else, and no linear coefficient describes it.", "Spins at the conduction edge: the band's two branches lie within 1 meV of each other. Near Γ they have no splitting that is linear in k, or one with a coefficient under 0.05 eV Å."]}, "run_times": {"this_property": ["r²SCAN+SOC single point with band energies (16 atoms, 48 k-points, with a search for the band edges over many further k-points): 36 s on 16 vCPUs (AMD EPYC)."]}}